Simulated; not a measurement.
{"property": "hyperfine couplings of a paramagnetic defect, as ESR and ENDOR would see them", "host": "β-Ga₂O₃", "formula": "Ga2O3", "defect": "Fe on a site of Ga next to Sn on a site of Ga", "symbol": "Fe_Ga–Sn_Ga", "charge": 0, "spin_S": "2", "method": "HSE06 in the plane-wave PAW program VASP 6.6.1 (a patched build), in a supercell at a fixed spin. The starting structure and the spin came from an earlier search over sites, shapes and spins, in r²SCAN and HSE06 in our DFT code.", "no_result": "Its calculation didn't finish. So it has no couplings here, which says nothing of the real defect's.", "run_times": ["an HSE06 relaxation and hyperfine couplings in VASP, with no result as it passed its time limit: 60,004 s on 32 vCPUs (AMD EPYC)."]}